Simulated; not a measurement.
{"formula": "Mg3Al2Si3O12", "space_group": "Ia-3d", "property": "point defect", "of": {"defect": "F on O's site"}, "method": {"name": "r²SCAN supercell at one k-point, searched from several starting structures in PBEsol, corrected for its size, and set against HSE06's band edges", "program": "VASP 6.6.1, with our DFT code for the band edges and the permittivity, and pydefect 0.10.1 for the correction"}, "notes": ["Charges from +1 to −1 were calculated, in a supercell of 80 atoms whose images lie 9.9 Å apart. There, at one mean-value k-point, away from Γ, VASP relaxed twelve defect structures with PBEsol, and then, with r²SCAN, the best at each charge that the defect held. A relaxation stops, often at its first step in the second functional, once it is predicted to gain under 4 meV more in the first or 8 meV in the second, and that gain is counted. One that runs out of steps may have up to 50 meV left. The size correction (after Kumagai and Oba) uses a static permittivity of 13.1.", "The remaining notes are on the crystal's structure and ground state.", "The gap in r²SCAN is typically 20 to 30% too narrow, by our tests."], "caution": "Some of these results are doubtful; see the notes after them.", "values": {"host_band_gap_eV": 7.05, "stable_charges": [1, -1], "transition_levels": [{"charges": "+1/-1", "above_valence_band_eV": 5.65, "below_conduction_band_eV": 1.4}], "formation_energy_with_fermi_level_at_valence_band_top_eV": {"+1": -2.99, "0": 3.25, "-1": 8.32}, "formation_energy_with_fermi_level_in_mid_gap_eV": 0.54, "growth_for_these_energies": {"favours_the_defect": "most", "chemical_potentials_from_elements_at_0_K_eV": {"F": -4.99, "O": -4.55}, "in_equilibrium_with": ["the phases into which the crystal would decompose, in its place", "elemental Si", "solid MgAl₂O₄ from the Materials Project", "solid Al₂SiO₅ from the Materials Project", "solid MgSiO₃ from the Materials Project", "solid Mg₅Si₂O₈F₂ from the Materials Project"]}}, "structure": {"cell": {"a": 11.449}, "sites": [["Mg", "24c", 0.125, 0, 0.25], ["Al", "16a", 0, 0, 0], ["Si", "24d", 0.375, 0, 0.25], ["O", "96h", 0.033, 0.5506, 0.3467]], "relaxed_in": "r²SCAN", "starting_structure": "a measured one from the Crystallography Open Database"}, "ground_state": {"method": "r²SCAN", "program": "our DFT code", "energy_above_hull_meV_per_atom": 17, "magnetic_order": "none"}, "notes_on_the_results": {"notes": ["Aligned by the mean electrostatic potential, HSE06's valence-band top lies 0.89 eV below r²SCAN's, and its conduction-band bottom 0.14 eV above r²SCAN's, whose gap is 6.03 eV with the supercell's settings. Unless it is said below, a deep level stays put while those edges move, so its depth changes by that edge's shift.", "The level (+1/−1) takes more than one electron at once (negative U), and there the charge 0 lies 0.58 eV higher.", "At a charge of +1, it has 1 Si at 1.69 Å and 1 Al at 2.06 Å, where O had 1 Si at 1.63 Å, 1 Al at 1.89 Å and 1 Mg at 2.20 Å (of which 1 Mg is now 2.42 Å away). At a charge of −1, it has 1 Al at 1.83 Å and 2 Mg at 2.09 to 2.32 Å, where O had 1 Si at 1.63 Å, 1 Al at 1.89 Å and 2 Mg at 2.20 to 2.34 Å (of which 1 Si is now 2.81 Å away), and lies 0.3 Å off the site, and one Si atom has moved 1.0 Å away from the defect's site.", "These energies put the crystal 17 meV per atom above its competing phases of other formulas, which is within the functional's error, so it is taken as level with them, which narrows the chemical potentials' range or fixes them.", "F₂ and O₂ are taken as no richer than at 1000 K and 1 bar, and all else is at 0 K. With the Fermi level less than 2.99 eV above the valence-band top its energy is below zero, so it would form until it had pushed the Fermi level back.", "Only the nearest neighbours are listed, so longer bonds may be left out. HSE06 often makes so wide a gap too narrow, by a few tenths of an eV or, in the widest, by over 2 eV, so levels may lie further from one edge or both than is given, and one just inside the true gap may be missed. The edges' error also passes into the formation energies of charged states, and of those with a shallow or localised carrier."], "on_the_method": {"known_error": "Twenty donors' levels were 0.15 eV from measured ones on average, but the seven deeper than 0.1 eV were 0.4 off and the worst 1.4; formation energies were 0.5 eV off for Schottky and Frenkel pairs, nearly all in halides, and a like calculation of neutral oxygen vacancies was 0.8 eV off."}}, "run_times": {"this_property": ["Our DFT code, r²SCAN single point (80 atoms, 3×3×3 k-mesh): 8 s on 16 vCPUs (AMD EPYC).", "Our DFT code, HSE06 single point (80 atoms, 2×2×2 k-mesh): 2.9 min on 16 vCPUs (AMD EPYC).", "Our DFT code, r²SCAN single point with band energies (80 atoms, 3×3×3 k-mesh, bands at 4 k-points): 12 s on 16 vCPUs (AMD EPYC).", "Our DFT code, r²SCAN DFPT Γ-point phonons, permittivity and Born charges with their ground state (80 atoms, 3×3×3 k-mesh, further k-points of its own for the field's response): 2.5 min on 16 vCPUs (AMD EPYC).", "pydefect, finite-size charge corrections, 11 runs: 2 to 3 s each on 4 vCPUs (AMD EPYC), summing to 23 s.", "Its runs, timed or not, include those on the perfect crystal, and any on an element, but not those behind its hull of competing phases."]}}